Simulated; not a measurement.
{"series": "a proton's hop in amorphous InGaZnO₄, towards the channel's middle, in a stack of amorphous SiO₂ on amorphous InGaZnO₄, by its depth at interface 2, amorphous InGaZnO₄ over amorphous SiO₂", "what_changes": "its depth, and with it the local bonds and strain, which differ from site to site", "about": "These values are gathered from the members' own records, and the series may have further members that aren't given here. A pair of members is compared in the methods that have both. The methods disagree on it if two put it in opposite orders, each by more than any stated margin, and it's otherwise too close to tell if one is within that margin. Signs are counted likewise. A percentage is null where the mean size is within the margin. Agreement between methods doesn't show that they're right.", "quantities": [{"quantity": "the barrier from the start, in eV", "methods_and_checks": ["Plane-wave PAW DFT, with waves that fade out about a cutoff of 510 eV and end at 561, the one k-point (¼, ¼, ¼) and 0.01 eV of Gaussian smearing. A learned potential proposed each route, and r²SCAN and HSE06 each relaxed its ends and its elastic band, unless a member's note says otherwise. The other hybrids are single points on HSE06's path, and the other functionals on r²SCAN's. Each member has its own lowest route, so the partner atoms can differ, as well as what the series changes. A route has a start and an end. Each is this route's own local minimum, with the reactants or the products side by side, and their lowest form can lie well under it. Against 10 measured activation energies of H₂'s reaction with dangling bonds and of the H's loss, with zero-point terms, HSE06 was 0.35 eV off on average (16% of their size). That missed our marks, but beat predicting no change between like cases. The others' mean misses were: HISS 0.36 eV (17%), r²SCAN 0.39 eV (18%). At the Si and Ge of a channel, its barriers counted from H₂ in the gas were on average 0.33 eV too low (21%), and its energies to free an H atom 0.48 eV too high (18%). Some of the measured barriers count from H₂ dissolved in the oxide, which could move that first error by 0.1 eV (6%) either way. Those are all in Si, SiGe, SiC or SiO₂, and no other material's, passivant's or step's energy was checked."], "members": [{"member": "at a depth of 1.2 Å (O92, which was bonded to three In)", "note": "The two paths differ in whether In34–O103 and Zn49–O61 change, so some of the functionals' spread may come from that.", "HSE06": 0.1, "HISS": 0.21, "r²SCAN": 0.07}, {"member": "at a depth of 2.2 Å (O134, which was bonded to two Zn and one Ga)", "note": "In r²SCAN another route's end, with the products placed otherwise, lies 0.25 eV under this one's, so the barrier from there is that much higher.", "HSE06": 0.69, "HISS": 0.75, "r²SCAN": 0.65}, {"member": "at a depth of 3.1 Å (O204, which was bonded to one Ga, one In and one Zn)", "note": "In r²SCAN another route's start, with the reactants placed otherwise, lies 0.27 eV under this one's, so the barrier from there is that much higher.", "HSE06": 0.11, "HISS": 0.16, "r²SCAN": 0.09}, {"member": "at a depth of 4.3 Å (O106, which was bonded to four Zn)", "note": "In r²SCAN another route's end, with the products placed otherwise, lies 0.17 eV under this one's, so the barrier from there is that much higher. The two paths differ in whether In27–O225 changes, so some of the functionals' spread may come from that.", "HSE06": 0.38, "HISS": 0.42, "r²SCAN": 0.39}, {"member": "at a depth of 6.3 Å (O192, which was bonded to two In and two Zn)", "note": "In r²SCAN the end lies under 0.03 eV below the top, and so is hardly a minimum.", "HSE06": 0.1, "HISS": 0.1, "r²SCAN": 0.12}], "agreement": {"margin": 0.05, "all methods": {"on_each_member's_sign": {"agree": 5, "disagree": 0}, "on_each_pair's_order": {"agree": 7, "disagree": 0, "too_close_to_tell": 3}}, "HISS against HSE06": {"on_each_member's_sign": {"agree": 5, "disagree": 0}, "on_each_pair's_order": {"agree": 7, "disagree": 0, "too_close_to_tell": 3}, "mean_difference": 0.052, "mean_absolute_difference_as_percent_of_the_mean_size": 18.8, "mean_absolute_difference_in_changes_between_members_as_percent_of_their_mean_size": 16.4}, "r²SCAN against HSE06": {"on_each_member's_sign": {"agree": 5, "disagree": 0}, "on_each_pair's_order": {"agree": 7, "disagree": 0, "too_close_to_tell": 3}, "mean_difference": -0.012, "mean_absolute_difference_as_percent_of_the_mean_size": 8.7, "mean_absolute_difference_in_changes_between_members_as_percent_of_their_mean_size": 11.0}}}, {"quantity": "the reverse barrier, in eV", "methods_and_checks": ["Plane-wave PAW DFT, with waves that fade out about a cutoff of 510 eV and end at 561, the one k-point (¼, ¼, ¼) and 0.01 eV of Gaussian smearing. A learned potential proposed each route, and r²SCAN and HSE06 each relaxed its ends and its elastic band, unless a member's note says otherwise. The other hybrids are single points on HSE06's path, and the other functionals on r²SCAN's. Each member has its own lowest route, so the partner atoms can differ, as well as what the series changes. A route has a start and an end. Each is this route's own local minimum, with the reactants or the products side by side, and their lowest form can lie well under it. Against 10 measured activation energies of H₂'s reaction with dangling bonds and of the H's loss, with zero-point terms, HSE06 was 0.35 eV off on average (16% of their size). That missed our marks, but beat predicting no change between like cases. The others' mean misses were: HISS 0.36 eV (17%), r²SCAN 0.39 eV (18%). At the Si and Ge of a channel, its barriers counted from H₂ in the gas were on average 0.33 eV too low (21%), and its energies to free an H atom 0.48 eV too high (18%). Some of the measured barriers count from H₂ dissolved in the oxide, which could move that first error by 0.1 eV (6%) either way. Those are all in Si, SiGe, SiC or SiO₂, and no other material's, passivant's or step's energy was checked."], "members": [{"member": "at a depth of 1.2 Å (O92, which was bonded to three In)", "note": "The two paths differ in whether In34–O103 and Zn49–O61 change, so some of the functionals' spread may come from that.", "HSE06": 0.38, "HISS": 0.44, "r²SCAN": 0.33}, {"member": "at a depth of 2.2 Å (O134, which was bonded to two Zn and one Ga)", "note": "In r²SCAN another route's end, with the products placed otherwise, lies 0.25 eV under this one's, so the barrier from there is that much higher.", "HSE06": 0.49, "HISS": 0.58, "r²SCAN": 0.45}, {"member": "at a depth of 3.1 Å (O204, which was bonded to one Ga, one In and one Zn)", "note": "In r²SCAN another route's start, with the reactants placed otherwise, lies 0.27 eV under this one's, so the barrier from there is that much higher.", "HSE06": 0.1, "HISS": 0.15, "r²SCAN": 0.08}, {"member": "at a depth of 4.3 Å (O106, which was bonded to four Zn)", "note": "In r²SCAN another route's end, with the products placed otherwise, lies 0.17 eV under this one's, so the barrier from there is that much higher. The two paths differ in whether In27–O225 changes, so some of the functionals' spread may come from that.", "HSE06": 0.5, "HISS": 0.58, "r²SCAN": 0.54}, {"member": "at a depth of 6.3 Å (O192, which was bonded to two In and two Zn)", "note": "In r²SCAN the end lies under 0.03 eV below the top, and so is hardly a minimum.", "HSE06": 0.05, "HISS": 0.08, "r²SCAN": 0.03}], "agreement": {"margin": 0.05, "all methods": {"on_each_member's_sign": {"agree": 4, "disagree": 0, "too_close_to_tell": 1}, "on_each_pair's_order": {"agree": 8, "disagree": 0, "too_close_to_tell": 2}}, "HISS against HSE06": {"on_each_member's_sign": {"agree": 4, "disagree": 0, "too_close_to_tell": 1}, "on_each_pair's_order": {"agree": 8, "disagree": 0, "too_close_to_tell": 2}, "mean_difference": 0.062, "mean_absolute_difference_as_percent_of_the_mean_size": 20.4, "mean_absolute_difference_in_changes_between_members_as_percent_of_their_mean_size": 11.6}, "r²SCAN against HSE06": {"on_each_member's_sign": {"agree": 4, "disagree": 0, "too_close_to_tell": 1}, "on_each_pair's_order": {"agree": 8, "disagree": 0, "too_close_to_tell": 2}, "mean_difference": -0.018, "mean_absolute_difference_as_percent_of_the_mean_size": 11.2, "mean_absolute_difference_in_changes_between_members_as_percent_of_their_mean_size": 15.5}}}, {"quantity": "the reaction energy, in eV", "methods_and_checks": ["Plane-wave PAW DFT, with waves that fade out about a cutoff of 510 eV and end at 561, the one k-point (¼, ¼, ¼) and 0.01 eV of Gaussian smearing. A learned potential proposed each route, and r²SCAN and HSE06 each relaxed its ends and its elastic band, unless a member's note says otherwise. The other hybrids are single points on HSE06's path, and the other functionals on r²SCAN's. Each member has its own lowest route, so the partner atoms can differ, as well as what the series changes. A route has a start and an end. Each is this route's own local minimum, with the reactants or the products side by side, and their lowest form can lie well under it. Against 10 measured activation energies of H₂'s reaction with dangling bonds and of the H's loss, with zero-point terms, HSE06 was 0.35 eV off on average (16% of their size). That missed our marks, but beat predicting no change between like cases. The others' mean misses were: HISS 0.36 eV (17%), r²SCAN 0.39 eV (18%). At the Si and Ge of a channel, its barriers counted from H₂ in the gas were on average 0.33 eV too low (21%), and its energies to free an H atom 0.48 eV too high (18%). Some of the measured barriers count from H₂ dissolved in the oxide, which could move that first error by 0.1 eV (6%) either way. Those are all in Si, SiGe, SiC or SiO₂, and no other material's, passivant's or step's energy was checked."], "members": [{"member": "at a depth of 1.2 Å (O92, which was bonded to three In)", "note": "The two paths differ in whether In34–O103 and Zn49–O61 change, so some of the functionals' spread may come from that.", "HSE06": -0.28, "HISS": -0.23, "r²SCAN": -0.26}, {"member": "at a depth of 2.2 Å (O134, which was bonded to two Zn and one Ga)", "note": "In r²SCAN another route's end, with the products placed otherwise, lies 0.25 eV under this one's, so the barrier from there is that much higher.", "HSE06": 0.2, "HISS": 0.17, "r²SCAN": 0.2}, {"member": "at a depth of 3.1 Å (O204, which was bonded to one Ga, one In and one Zn)", "note": "In r²SCAN another route's start, with the reactants placed otherwise, lies 0.27 eV under this one's, so the barrier from there is that much higher.", "HSE06": 0.0, "HISS": 0.0, "r²SCAN": 0.01}, {"member": "at a depth of 4.3 Å (O106, which was bonded to four Zn)", "note": "In r²SCAN another route's end, with the products placed otherwise, lies 0.17 eV under this one's, so the barrier from there is that much higher. The two paths differ in whether In27–O225 changes, so some of the functionals' spread may come from that.", "HSE06": -0.12, "HISS": -0.16, "r²SCAN": -0.15}, {"member": "at a depth of 6.3 Å (O192, which was bonded to two In and two Zn)", "note": "In r²SCAN the end lies under 0.03 eV below the top, and so is hardly a minimum.", "HSE06": 0.05, "HISS": 0.02, "r²SCAN": 0.09}], "agreement": {"margin": 0.05, "all methods": {"on_each_member's_sign": {"agree": 3, "disagree": 0, "too_close_to_tell": 2}, "on_each_pair's_order": {"agree": 9, "disagree": 0, "too_close_to_tell": 1}}, "HISS against HSE06": {"on_each_member's_sign": {"agree": 3, "disagree": 0, "too_close_to_tell": 2}, "on_each_pair's_order": {"agree": 9, "disagree": 0, "too_close_to_tell": 1}, "mean_difference": -0.01, "mean_absolute_difference_as_percent_of_the_mean_size": 23.1, "mean_absolute_difference_in_changes_between_members_as_percent_of_their_mean_size": 18.6}, "r²SCAN against HSE06": {"on_each_member's_sign": {"agree": 3, "disagree": 0, "too_close_to_tell": 2}, "on_each_pair's_order": {"agree": 9, "disagree": 0, "too_close_to_tell": 1}, "mean_difference": 0.008, "mean_absolute_difference_as_percent_of_the_mean_size": 15.4, "mean_absolute_difference_in_changes_between_members_as_percent_of_their_mean_size": 14.2}}}]}